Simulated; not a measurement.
{"material": "amorphous Zn₇₈Sn₂₂ oxide", "family": "amorphous oxide semiconductors", "design": {"base": "Zn", "second": "Sn", "second_percent": 22, "third": null, "third_percent": 0, "fourth": null, "fourth_percent": 0}, "nominal_atomic_percent": {"O": 54.95, "Sn": 9.91, "Zn": 35.14}, "method": "One cell of this glass, which learned potentials quenched from the melt and DFT then relaxed. One cell's values scatter about the glass's. Springs kept the hot anions from pairing. So fast a quench leaves more disorder than a real glass has, and the composition may really crystallise or unmix. VASP then calculated the cells in r²SCAN+rVV10 at one k-point, without spin. A cell counts as relaxed if no force is over 0.15 eV/Å. A learned potential proposes how the ions follow a strain or a field, and directions in which it slides are pinned. That can leave one cell's modulus a fifth too high. The moduli are Voigt's averages, an upper bound. Neighbours are counted within 1.32 times the cation's usual distance to its three nearest anions, and their means are over the cations. The mean bond length averages each kind of bond's median. The formation energy is from the elements' crystals and molecules, whose runs had their own cutoff and k-meshes, with no correction. The electrons' responses are plain r²SCAN's. ε∞ is from our DFT code, by perturbation theory on a 3×3×3 mesh, with the cells as VASP had relaxed them. The ions' part of κ is VASP's, with Born charges from a finite field at one k-point. The spectrum is VASP's, of independent electrons on a 3×3×3 mesh, with the empty bands raised by HSE06's shift. Tauc's line is fitted where α is 30,000 to 200,000 per cm, and no gap is given where it ends well below the cells' lowest transitions. The index is at 633 nm, from our DFT code's ε∞, with that spectrum's dispersion.", "check_against_measurements": {"summary": "Against measurements on dense films and bulk glasses of oxides and oxynitrides, this method's mean error, and its root-mean-square error in a change, were: density 1% low and 5% (45 cases); Young's modulus 18% low and 21% (29 cases); index 1% high and 3% (34 cases); dielectric constant κ 3% low and 37% (76 cases); Tauc gap 13% low and 23% (31 cases, and 1 with no value). Over amorphous materials of all sorts, they were 1% high and 2% for 50 bond lengths, and 1% high and 13% for 53 coordination numbers. No formation energy or thermal conductivity was compared. Those cases had ε∞ from VASP's finite field at one k-point, so the index and κ with our DFT code's ε∞ haven't been compared with measurements.", "properties": {"density": {"bar": "met", "least_change_taken_as_resolved": "12%"}, "Young's modulus": {"bar": "missed, with an error in a change of 21% (23% among films), against a bar of 11% and 64% for predicting no change", "least_change_taken_as_resolved": "26%"}, "refractive index": {"bar": "missed, with an error in a change of 4.1% among films, against a bar of 3.5% and 19% for predicting no change", "least_change_taken_as_resolved": "7%"}, "dielectric constant κ": {"bar": "missed, with an error in a change of 37% (45% among films), against a bar of 15% and 90% for predicting no change", "least_change_taken_as_resolved": "57%"}, "mean bond length": {"bar": "missed, with an error in a change of 2.7% among films, against a bar of 2% and 22% for predicting no change", "least_change_taken_as_resolved": "4%"}, "mean coordination number": {"bar": "missed, with an error in a change of 13% (15% among films), against a bar of 10% and 69% for predicting no change", "least_change_taken_as_resolved": "17%"}}}, "atoms_in_the_cell": {"O": 55, "Sn": 10, "Zn": 35}, "density_g_per_cm3": 5.918, "youngs_modulus_gpa": 114.424, "mean_coordination": 4.644, "mean_bond_length_angstrom": 2.006, "formation_energy_ev_per_atom": -1.622, "static_dielectric_constant": 13.502, "refractive_index": 2.137, "bulk_modulus_gpa": 117.898, "shear_modulus_gpa": 42.752, "electronic_dielectric_constant": 4.276, "hse06_gap_between_levels_at_gamma_ev": 2.194, "failures": [], "structure_from_the_learned_potential": {"cubic_cell_side_angstrom": 10.741, "positions_angstrom": {"O": [[6.795, 9.353, 7.439], [7.28, 2.764, 6.744], [3.802, 5.162, 7.926], [3.178, 7.158, 2.545], [10.016, 8.676, 3.463], [5.631, 8.809, 2.003], [9.786, 3.043, 4.738], [4.691, 9.513, 4.492], [8.882, 3.91, 9.036], [10.679, 1.727, 10.339], [10.393, 0.283, 5.267], [4.182, 10.406, 7.821], [1.538, 3.66, 5.887], [6.636, 3.277, 3.729], [8.629, 6.97, 1.352], [2.096, 1.703, 7.96], [8.505, 3.538, 1.606], [9.519, 0.856, 7.612], [6.687, 7.731, 9.934], [3.22, 5.146, 0.146], [7.76, 0.156, 1.999], [1.457, 4.261, 8.842], [1.375, 9.621, 6.809], [8.906, 9.829, 9.903], [5.281, 10.484, 10.248], [3.599, 3.878, 2.69], [0.664, 4.053, 1.262], [10.674, 1.053, 2.355], [6.953, 6.215, 6.96], [4.283, 6.425, 4.999], [1.958, 10.251, 9.523], [4.423, 2.627, 8.865], [3.756, 8.232, 9.916], [9.41, 6.688, 9.196], [5.204, 0.98, 2.632], [5.71, 3.32, 0.96], [2.801, 1.802, 0.318], [2.684, 9.92, 1.84], [0.682, 6.973, 5.644], [9.797, 5.239, 6.808], [6.421, 4.658, 9.34], [4.308, 7.965, 7.373], [4.155, 2.889, 5.864], [1.592, 5.219, 3.816], [2.284, 1.448, 3.68], [1.361, 7.28, 8.565], [6.086, 6.198, 2.517], [7.041, 8.282, 4.235], [0.014, 9.253, 0.945], [1.841, 8.9, 4.138], [7.412, 1.779, 9.868], [9.343, 8.544, 6.609], [0.84, 6.659, 1.405], [6.799, 0.534, 5.121], [9.412, 5.582, 3.715]], "Sn": [[5.014, 7.54, 3.544], [2.57, 8.791, 8.203], [2.28, 5.265, 1.903], [3.474, 0.89, 9.293], [0.13, 9.021, 5.293], [0.076, 4.911, 5.134], [5.422, 8.849, 8.879], [1.37, 8.388, 2.209], [6.35, 10.259, 3.379], [2.901, 3.467, 7.394]], "Zn": [[9.95, 5.489, 1.674], [4.976, 6.184, 6.824], [7.578, 3.73, 10.627], [6.894, 2.106, 2.065], [10.438, 7.115, 7.51], [2.416, 6.818, 4.793], [10.425, 4.941, 8.8], [7.518, 7.881, 6.148], [7.503, 6.246, 8.946], [8.666, 9.866, 7.977], [3.114, 10.472, 3.872], [1.746, 0.9, 1.729], [8.689, 1.471, 5.901], [1.398, 3.099, 10.351], [9.212, 2.027, 9.075], [8.556, 7.333, 3.312], [4.157, 9.323, 0.761], [6.701, 7.224, 1.014], [5.922, 2.452, 5.324], [9.575, 10.204, 2.284], [10.068, 2.52, 1.295], [5.49, 4.436, 2.627], [0.123, 10.545, 10.213], [7.29, 0.043, 10.671], [8.052, 4.482, 7.13], [0.385, 1.698, 4.178], [9.464, 8.011, 10.628], [4.74, 4.289, 10.15], [6.35, 2.67, 8.468], [0.681, 0.707, 7.11], [8.4, 3.924, 3.625], [4.165, 2.256, 1.637], [5.421, 10.219, 6.258], [2.894, 3.236, 4.408], [2.551, 5.972, 9.281]]}}, "structure_relaxed_by_dft": {"cubic_cell_side_angstrom": 10.691, "positions_angstrom": {"O": [[6.759, 9.31, 7.396], [7.242, 2.738, 6.719], [3.781, 5.157, 7.892], [3.171, 7.125, 2.51], [9.993, 8.633, 3.427], [5.614, 8.768, 1.976], [9.729, 3.035, 4.732], [4.667, 9.45, 4.468], [8.856, 3.885, 9.019], [10.636, 1.709, 10.299], [10.326, 0.284, 5.225], [4.153, 10.368, 7.764], [1.521, 3.633, 5.869], [6.611, 3.234, 3.708], [8.585, 6.942, 1.336], [2.078, 1.702, 7.937], [8.519, 3.642, 1.595], [9.468, 0.852, 7.572], [6.657, 7.71, 9.876], [3.235, 5.147, 0.165], [7.714, 0.176, 1.983], [1.468, 4.257, 8.816], [1.356, 9.599, 6.776], [8.86, 9.783, 9.851], [5.23, 10.426, 10.191], [3.587, 3.855, 2.682], [0.693, 4.003, 1.268], [10.602, 1.052, 2.351], [6.935, 6.177, 6.912], [4.279, 6.358, 4.957], [1.959, 10.184, 9.48], [4.402, 2.62, 8.829], [3.732, 8.142, 9.851], [9.37, 6.657, 9.163], [5.15, 0.96, 2.652], [5.705, 3.296, 0.962], [2.791, 1.782, 0.318], [2.66, 9.869, 1.827], [0.687, 6.949, 5.637], [9.761, 5.217, 6.806], [6.391, 4.649, 9.287], [4.279, 7.931, 7.294], [4.129, 2.878, 5.846], [1.592, 5.206, 3.812], [2.268, 1.452, 3.656], [1.335, 7.254, 8.539], [6.079, 6.16, 2.504], [7.016, 8.254, 4.204], [0.015, 9.211, 0.928], [1.847, 8.849, 4.13], [7.37, 1.773, 9.858], [9.29, 8.508, 6.563], [0.82, 6.616, 1.389], [6.785, 0.525, 5.099], [9.365, 5.573, 3.722]], "Sn": [[4.991, 7.497, 3.513], [2.549, 8.748, 8.138], [2.265, 5.236, 1.9], [3.463, 0.879, 9.256], [0.131, 8.986, 5.264], [0.074, 4.898, 5.124], [5.384, 8.799, 8.82], [1.347, 8.342, 2.204], [6.322, 10.2, 3.366], [2.882, 3.462, 7.372]], "Zn": [[9.87, 5.425, 1.647], [4.974, 6.131, 6.783], [7.552, 3.742, 10.589], [6.857, 2.077, 2.052], [10.376, 7.09, 7.474], [2.421, 6.801, 4.791], [10.393, 4.934, 8.797], [7.478, 7.846, 6.108], [7.474, 6.23, 8.901], [8.617, 9.819, 7.926], [3.114, 10.434, 3.832], [1.719, 0.897, 1.715], [8.629, 1.442, 5.857], [1.4, 3.075, 10.301], [9.165, 2.003, 9.043], [8.52, 7.3, 3.282], [4.116, 9.236, 0.753], [6.669, 7.19, 0.994], [5.884, 2.43, 5.308], [9.519, 10.157, 2.26], [10.002, 2.508, 1.286], [5.463, 4.41, 2.63], [0.123, 10.486, 10.134], [7.24, 0.021, 10.614], [8.03, 4.442, 7.114], [0.379, 1.715, 4.16], [9.447, 7.974, 10.581], [4.722, 4.267, 10.108], [6.323, 2.649, 8.442], [0.67, 0.738, 7.064], [8.35, 3.927, 3.627], [4.143, 2.237, 1.635], [5.378, 10.164, 6.218], [2.874, 3.229, 4.39], [2.559, 5.981, 9.264]]}}, "run_times": ["melt and quench on the learned potential PET-MAD-S 1.6, 6 runs (100 to 102 atoms): 8,279 to 12,501 s each on 4 vCPUs (AMD EPYC).", "r²SCAN response to a field in our DFT code, 4 runs (100 to 102 atoms): 27 to 28 s each on one H100."]}